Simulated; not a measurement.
{"formula": "ZnSe", "space_group": "F-43m", "property": "a dopant's or impurity's charge states, levels and formation energy", "of": {"defect": "interstitial Fe"}, "series": ["Guests between the atoms in ZnSe (F-43m)", "Fe between the atoms in different crystals"], "results": {"r²SCAN": {"method": {"name": "r²SCAN supercell at one k-point, searched from several starting structures in PBEsol, corrected for its size, and set against HSE06's band edges, with the energies of the states that are stable or nearly so from a larger supercell of 128 atoms", "program": "VASP 6.6.1 for the supercells and the alignment of the band edges, and our DFT code for the host's permittivities, gap in HSE06 and competing phases, with our own scripts for the search, the relaxations and the size correction", "known_error": "As it's run here, against 10 measured levels of interstitials (all in Si or Ge), this method was 0.08 eV off on average, or 7% of the gap (18% at worst), where guessing mid-gap is 27% off. Any that it didn't find in the gap (2) count as at its edge. That passed our mark. The tests of the method as it's run here weren't blind: the calculation, and our rules for which values count, were refined after results on those cases had been seen, though nothing was fitted to them. Formation energies were checked only for 8 interstitial 3d metals in Si, and were 0.43 eV (16%) from measured ones on average, and mostly too low.", "formation_energies": "They are VASP's, all lowered by 0.03 eV, which is our DFT code's difference from it on single points at a charge of +1, each with its own elements. That is because VASP's PAW files here are lighter."}, "values": {"host_band_gap_in_HSE06_eV": 2.42, "stable_charges": [2, 1, 0], "transition_levels": [{"charges": "+2/+1", "above_valence_band_eV": 0.95, "below_conduction_band_eV": 1.47}, {"charges": "+1/0", "above_valence_band_eV": 2.38, "below_conduction_band_eV": 0.04}], "formation_energy_with_fermi_level_at_valence_band_top_eV": {"+3": 0.1, "+2": 0.09, "+1": 1.04, "0": 3.42, "-1": 6.18}, "formation_energy_with_fermi_level_in_mid_gap_eV": 2.25, "growth_for_these_energies": {"favours_the_defect": "most", "chemical_potentials_from_elements_at_0_K_eV": {"Fe": 0.0}, "in_equilibrium_with": ["elemental Fe"]}, "unpaired_electrons": {"+2": 4, "+1": 3, "0": 2}, "capture_of_a_carrier": {"charge_before": 2, "captures": "electron", "zero_phonon_line_eV": 1.47, "relaxation_energy_eV": 0.45, "mean_phonon_energy_meV": null, "huang_rhys_factor": null, "classical_barrier_to_nonradiative_capture_eV": null, "emission_peak_if_radiative_eV": 1.02, "emission_width_at_300_K_eV": null}}, "bader_charges": {"method": "Bader's partition of r²SCAN's density in our DFT code, on VASP's structures and spins, in units of e. They are usually much smaller than formal charges.", "by_the_cell's_charge": {"+2": {"guest": 0.91, "nearest_neighbours": [{"element": "Zn", "count": 5, "mean_charge": 0.84, "in_the_perfect_crystal": 0.84}, {"element": "Se", "count": 4, "mean_charge": -0.86, "in_the_perfect_crystal": -0.84}]}, "+1": {"guest": 0.64, "nearest_neighbours": [{"element": "Zn", "count": 4, "mean_charge": 0.78, "in_the_perfect_crystal": 0.84}, {"element": "Se", "count": 6, "mean_charge": -0.84, "in_the_perfect_crystal": -0.84}]}, "0": {"guest": 0.34, "nearest_neighbours": [{"element": "Zn", "count": 3, "mean_charge": 0.75, "in_the_perfect_crystal": 0.84}, {"element": "Se", "count": 3, "mean_charge": -0.86, "in_the_perfect_crystal": -0.84}]}}}, "second_code": {"method": "Our DFT code repeated the stable states in r²SCAN as single points on VASP's structures and spins, with its own PAW files and its own energies of the elements. It then searched each for a lower electronic state, with the spin free and the atoms held. The structures, the band edges, any change in a larger supercell and any hydrogen-like estimate are taken from the first calculation, so those aren't checked.", "levels_above_valence_band": {"(+2/+1)": {"VASP_eV": 0.95, "dft_eV": 0.97, "difference_as_percent_of_the_gap": 0.8}, "(+1/0)": {"VASP_eV": 2.38, "dft_eV": 2.4, "difference_as_percent_of_the_gap": 0.7}}, "formation_energy_from_the_elements_in_mid_gap": {"VASP_eV": 2.28, "dft_eV": 2.25, "difference_as_percent": -1.2}, "search_by_charge": {"+2": "It found no state more than 0.05 eV lower.", "+1": "It found no state more than 0.05 eV lower.", "0": "It found no state more than 0.05 eV lower."}}}, "HSE06": {"method": {"name": "HSE06 supercell at one k-point, with the atoms relaxed from where r²SCAN left them after a search in PBEsol, and corrected for its size, with r²SCAN's changes of energy in a larger supercell of 128 atoms", "program": "Our DFT code, after the semilocal runs in VASP 6.6.1, with our own scripts for the search, the relaxations and the size correction", "known_error": "As it's run here, against 9 measured levels of interstitials (all in Si or Ge), this method was 0.13 eV off on average, or 12% of the gap (28% at worst), where guessing mid-gap is 26% off. Any that it didn't find in the gap (2) count as at its edge. That missed our pass mark, since it lacked over a fifth of the levels. It gave no value for 1 more. The tests of the method as it's run here weren't blind: the calculation, and our rules for which values count, were refined after results on those cases had been seen, though nothing was fitted to them."}, "values": {"host_band_gap_eV": 2.42, "stable_charges": [2, 1, 0], "further_charges_may_be_stable": true, "transition_levels": [{"charges": "+2/+1", "above_valence_band_eV": 1.1, "below_conduction_band_eV": 1.32}, {"charges": "+1/0", "above_valence_band_eV": null, "below_conduction_band_eV": null}], "capture_of_a_carrier": {"charge_before": 2, "captures": "electron", "zero_phonon_line_eV": 1.32, "relaxation_energy_eV": 0.44, "mean_phonon_energy_meV": null, "huang_rhys_factor": null, "classical_barrier_to_nonradiative_capture_eV": null, "emission_peak_if_radiative_eV": 0.88, "emission_width_at_300_K_eV": null}}}, "DD-RSH-CAM": {"method": {"name": "DD-RSH-CAM supercell at one k-point, with the atoms relaxed from where r²SCAN left them after a search in PBEsol, and corrected for its size, with r²SCAN's changes of energy in a larger supercell of 128 atoms", "program": "Our DFT code, after the semilocal runs in VASP 6.6.1, with our own scripts for the search, the relaxations and the size correction", "known_error": "As it's run here, against 9 measured levels of interstitials (all in Si or Ge), this method was 0.23 eV off on average, or 20% of the gap (54% at worst), and mostly too high, where guessing mid-gap is 26% off. Any that it didn't find in the gap (2) count as at its edge. That missed our pass mark, since it lacked over a fifth of the levels. It gave no value for 1 more. The tests of the method as it's run here weren't blind: the calculation, and our rules for which values count, were refined after results on those cases had been seen, though nothing was fitted to them."}, "values": {"host_band_gap_eV": 3.08, "stable_charges": [2, 1, 0], "further_charges_may_be_stable": true, "transition_levels": [{"charges": "+2/+1", "above_valence_band_eV": 2.14, "below_conduction_band_eV": 0.94}, {"charges": "+1/0", "above_valence_band_eV": null, "below_conduction_band_eV": null}], "capture_of_a_carrier": {"charge_before": 1, "captures": "hole", "zero_phonon_line_eV": 2.14, "relaxation_energy_eV": 0.45, "mean_phonon_energy_meV": null, "huang_rhys_factor": null, "classical_barrier_to_nonradiative_capture_eV": null, "emission_peak_if_radiative_eV": 1.7, "emission_width_at_300_K_eV": null}}}}, "agreement": "The functionals r²SCAN, HSE06 and DD-RSH-CAM agree that this defect can turn positive (a donor level), and that it is stable at a charge of +2, +1 and 0. A level counts here however deep it is, and needn't dope the crystal. Further charges may be stable in HSE06 and DD-RSH-CAM. The one level that can be compared is (+2/+1): r²SCAN, HSE06 and DD-RSH-CAM put it 39%, 45% and 69% of the way up their gaps, and differ by 30% of the gap. Levels that aren't settled in HSE06 and DD-RSH-CAM are left out of this comparison, and may differ more. These results aren't independent: the hybrids start from r²SCAN's structures and spins, or from each other's, and try no other charge, and r²SCAN takes HSE06's band edges.", "formation_energy_from_the_elements_in_mid_gap": {"about": "The guest comes from its element at 0 K, and any atom that it replaces returns to its own, so no compound limits their chemical potentials. The Fermi level is in the middle of HSE06's gap, and each method has its own lowest charge there. The elements have r²SCAN's structures and magnetic orders in each method, but for weak moments and moves worth under 0.05 eV, and any change that r²SCAN found in a larger supercell is added in each. Unless it's noted otherwise, the r²SCAN and rev-vdW-DF2 values are VASP's, shifted by our DFT code's difference from it on single points in r²SCAN. The HSE06 value comes from the same code and supercells as its levels, with no dispersion forces. The rev-vdW-DF2 value comes from single points in VASP on r²SCAN's structures and spins, at each charge within 0.5 eV of the lowest in r²SCAN. HSE06's and rev-vdW-DF2's formation energies haven't been checked against measurements.", "r²SCAN": {"program": "VASP, shifted towards our DFT code", "charge": 1, "energy_eV": 2.25}, "HSE06": {"no_value": "It isn't settled in this method."}, "rev-vdW-DF2": {"program": "VASP, shifted towards our DFT code", "charge": 1, "energy_eV": 2.52}, "agreement": {"on_the_sign": "they agree", "spread_eV": 0.27, "spread_as_percent_of_the_mean_size": 11}}, "explaining_quantities": {"about": "These are for the first supercell, and the charges that came out stable, except those whose energy is only an estimate. Each functional relaxes from the last one's structure, and stops once it's predicted to gain under 8 meV more (16 in r²SCAN, after its first step), so distances may be a few hundredths of an Å off its own minimum, or still the last one's. One k-point can split bonds that should be equal, by as much as 6% for a soft centre in a narrow gap, and so a splitting of that size doesn't show a real distortion. A guest's move off its site may be false too. Orbitals are Kohn–Sham ones at the supercell's one k-point, which misses the band edges, and count from that functional's own valence-band top with no correction for the cell's charge, so they aren't transition levels. The nearest atoms needn't all be bonded.", "host_band_edges_on_r²SCAN's_structure_with_the_mean_potentials_aligned": {"r²SCAN": {"valence_band_top_eV": 0.0, "conduction_band_bottom_eV": 1.86}, "HSE06": {"valence_band_top_eV": -0.34, "conduction_band_bottom_eV": 2.08}}, "host_static_permittivity_in_r²SCAN_principal_values": [9.5, 9.5, 9.5], "r²SCAN": {"moments_and_shares": "within VASP's atomic spheres", "by_charge": {"+2": {"nearest_atoms_Å": {"Se": [2.45, 2.46, 2.48, 2.49], "Zn": [2.94, 2.96, 2.96, 2.98, 2.98, 3.0]}, "largest_move_of_a_host_atom_Å": 0.19, "the_cell's_moment_μB": 4, "moment_on_the_guest_μB": 3.32, "highest_filled_orbital": {"eV": 0.37, "percent_on_the_guest": 80}, "lowest_empty_orbital": {"eV": 1.13, "percent_on_the_guest": 86}}, "+1": {"nearest_atoms_Å": {"Zn": [2.57, 2.59, 2.6, 2.64], "Se": [2.73, 2.77, 2.79, 2.87, 2.89, 2.92]}, "largest_move_of_a_host_atom_Å": 0.25, "the_cell's_moment_μB": 3, "moment_on_the_guest_μB": 2.84, "highest_filled_orbital": {"eV": 1.05, "percent_on_the_guest": 85}, "lowest_empty_orbital": {"eV": 2.47, "percent_on_the_guest": 78}}, "0": {"no_atom_moved_in_this_functional": true, "nearest_atoms_Å": {"Se": [2.38, 2.4, 2.44], "Zn": [2.49, 2.5, 2.51]}, "largest_move_of_a_host_atom_Å": 0.14, "the_cell's_moment_μB": 2, "moment_on_the_guest_μB": 2.23, "highest_filled_orbital": {"eV": 1.88, "percent_on_the_guest": 79}, "lowest_empty_orbital": {"eV": 2.91, "percent_on_the_guest": 4}}}}, "HSE06": {"moments_and_shares": "Hirshfeld's and Voronoi's, in our DFT code", "by_charge": {"+2": {"nearest_atoms_Å": {"Se": [2.45, 2.46, 2.48, 2.49], "Zn": [2.96, 2.97, 2.98, 2.99, 2.99, 3.0]}, "largest_move_of_a_host_atom_Å": 0.18, "the_cell's_moment_μB": 4, "moment_on_the_guest_μB": 3.47, "highest_filled_orbital": {"eV": -0.17, "percent_on_the_guest": 1}, "lowest_empty_orbital": {"eV": 2.45, "percent_on_the_guest": 73}}, "+1": {"nearest_atoms_Å": {"Zn": [2.6, 2.61, 2.62, 2.65], "Se": [2.72, 2.75, 2.77, 2.84, 2.86, 2.88]}, "largest_move_of_a_host_atom_Å": 0.26, "the_cell's_moment_μB": 3, "moment_on_the_guest_μB": 2.83, "highest_filled_orbital": {"eV": 0.7, "percent_on_the_guest": 75}, "lowest_empty_orbital": {"eV": 3.37, "percent_on_the_guest": 6}}}}, "DD-RSH-CAM": {"moments_and_shares": "Hirshfeld's and Voronoi's, in our DFT code", "by_charge": {"+2": {"nearest_atoms_Å": {"Se": [2.47, 2.48, 2.49, 2.5], "Zn": [2.98, 2.98, 2.99, 3.0, 3.0, 3.01]}, "largest_move_of_a_host_atom_Å": 0.18, "the_cell's_moment_μB": 4, "moment_on_the_guest_μB": 3.68, "highest_filled_orbital": {"eV": -0.2, "percent_on_the_guest": 0}, "lowest_empty_orbital": {"eV": 3.87, "percent_on_the_guest": 12}}, "+1": {"nearest_atoms_Å": {"Zn": [2.61, 2.63, 2.63, 2.66], "Se": [2.74, 2.76, 2.78, 2.84, 2.85, 2.87]}, "largest_move_of_a_host_atom_Å": 0.26, "the_cell's_moment_μB": 3, "moment_on_the_guest_μB": 2.93, "highest_filled_orbital": {"eV": 0.71, "percent_on_the_guest": 76}, "lowest_empty_orbital": {"eV": 4.02, "percent_on_the_guest": 7}}}}}, "structure": {"host": {"relaxed_in": "r²SCAN", "relaxed_by": "our DFT code", "cell": {"a": 5.667}, "sites": [["Zn", "4a", 0, 0, 0], ["Se", "4c", 0.25, 0.25, 0.25]], "starting_structure": "a measured one from the Crystallography Open Database"}, "defect_in_r²SCAN": {"supercell_vectors_Å": [[-8.5, 0.0, 8.5], [0.0, 8.5, 8.5], [-8.5, 8.5, 0.0]], "the_16_nearest_atoms_from_the_guest_by_charge_Å": {"+2": [["Se", 1.44, 1.4, -1.4], ["Se", -1.44, 1.4, 1.43], ["Se", -1.44, -1.44, -1.4], ["Se", 1.42, -1.44, 1.45], ["Zn", -0.01, -0.01, -2.94], ["Zn", -0.01, 2.96, 0.02], ["Zn", -0.01, -2.96, 0.02], ["Zn", 2.98, -0.01, 0.03], ["Zn", -0.01, -0.01, 2.98], ["Zn", -3.0, 0.0, 0.02], ["Se", 1.42, -1.45, -4.24], ["Se", -1.44, 1.41, -4.24], ["Se", -1.44, 4.25, -1.42], ["Se", 1.43, 4.25, 1.45], ["Se", 4.26, -1.45, -1.41], ["Se", 1.42, -4.28, -1.41]], "+1": [["Zn", 1.39, 1.52, 1.53], ["Zn", -1.55, 1.5, -1.42], ["Zn", -1.56, -1.43, 1.52], ["Zn", 1.49, -1.55, -1.53], ["Se", 2.73, -0.01, 0.01], ["Se", -0.04, -0.01, -2.77], ["Se", -0.05, -2.79, 0.01], ["Se", -0.06, 2.87, 0.03], ["Se", -0.06, 0.01, 2.89], ["Se", -2.92, 0.01, 0.03], ["Zn", 4.17, 1.44, -1.4], ["Zn", 4.17, -1.41, 1.46], ["Zn", 1.36, 1.44, -4.22], ["Zn", 1.36, -4.23, 1.46], ["Zn", -1.49, -1.41, -4.22], ["Zn", -1.49, -4.23, -1.4]], "0": [["Se", 0.98, -0.94, 1.96], ["Se", -1.97, -0.94, -1.0], ["Se", 0.98, 2.0, -1.0], ["Zn", -0.39, -2.43, 0.36], ["Zn", 2.44, 0.42, 0.34], ["Zn", -0.36, 0.41, -2.45], ["Se", -1.86, 1.91, 1.84], ["Zn", -0.47, 0.5, 3.29], ["Zn", -3.31, 0.5, 0.44], ["Zn", -0.45, 3.35, 0.43], ["Se", 1.02, -3.83, -1.04], ["Se", 3.86, -0.98, -1.04], ["Se", 1.02, -0.98, -3.88], ["Zn", 2.42, -2.38, -2.44], ["Se", -1.82, -3.8, 1.81], ["Se", 3.82, 1.85, 1.8]]}}}, "notes": {"on all the methods": ["Charges from +4 to −2 were calculated, in a supercell of 54 atoms whose images lie 12.0 Å apart. There, at one mean-value k-point, away from Γ, VASP relaxed 104 defect structures with PBEsol, and then, with r²SCAN, the best at each charge that the defect held. A relaxation stops, often at its first step in the second functional, once it is predicted to gain under 4 meV more in the first or 8 meV in the second (16 after its first step), and that gain is counted. One that runs out of steps may have up to 50 meV left. The size correction (after Kumagai and Oba) uses a static permittivity of 9.5. Of the structures in PBEsol, 48 began from random places, at charges of +3, +2, +1 and 0. Where PBEsol left other forms near the best there, the lowest few were relaxed in r²SCAN too. Last, eleven in PBEsol began from the best structure of a nearby charge. That stage, with its finds carried to nearby charges, lowered the first supercell's own state by 0.28 eV at +2. Since the first supercell's size can decide between close structures, one more of them, at a charge of +2, was relaxed in r²SCAN in a larger one too. No clearly lower state came of that. Afterwards the best structure was relaxed again in r²SCAN with another net moment: 3 μB at −1. Such starting structures were picked by the spins that a hybrid or a second code had found in a first pass, by close d orbitals, or by the next charge's new spin. That gave a lower state, in the first supercell by 0.32 eV at −1 (from 1 to 3 μB).", "Only its likeliest places and some random ones were calculated, so a lower one may have been missed.", "A guest that takes a host atom's site, and leaves that atom between the others, can count as this defect too, but the search often misses such forms. The values aren't compared with those of the two as separate defects, which may cost less.", "Only the nearest neighbours are listed, so longer bonds may be left out.", "Every value leaves out spin–orbit coupling, which in r²SCAN narrows the host's gap by 0.12 eV (7%).", "The host was relaxed with its symmetry kept. On a coarser k-mesh that both codes took, VASP's gap with the supercell's PAW files differs from our DFT code's in HSE06 by −0.020 eV (−0.8%), and in DD-RSH-CAM by −0.033 eV (−1.1%).", "DD-RSH-CAM's share of exact exchange comes from the electronic permittivity in r²SCAN, and wasn't made self-consistent. Fitted to the screening in the random-phase approximation on r²SCAN's bands, its inverse range is 1.23 Å⁻¹.", "The search can still miss a lower structure. In 91 settled defects of a random sample, twelve further random starting structures at each charge that they held lowered the least energy at some Fermi level by over 0.1 eV in 11, in r²SCAN's first supercell. The median of those falls was 0.4 eV (17% of the gap), and the largest 1.9 eV. Counting unstable charges too, 27 of 424 states fell by over 0.1 eV. This record's values include no such further random structures.", "At a charge of +2, the stage with random starts replaced the search's earlier state, for a gain of under 0.5 eV. That earlier state may not have gone on to any larger supercell or hybrid, where it could be the lower. ", "To scale any error here, 0.1 eV is 4.1% of this crystal's gap in HSE06. The tests and other runs of ours that the methods' notes cite mostly used earlier builds of the programs."], "on r²SCAN": ["Aligned by the mean electrostatic potential, HSE06's valence-band top lies 0.34 eV below r²SCAN's, and its conduction-band bottom 0.22 eV above r²SCAN's, whose gap is 1.86 eV with the supercell's settings. Unless it is said below, a deep level stays put while those edges move, so its depth changes by that edge's shift.", "With r²SCAN, VASP also relaxed the states that are stable or nearly so in a larger supercell, of 128 atoms whose images lie 16.0 Å apart, and corrected them likewise. That changed their energies by −0.12 eV at +3, −0.04 eV at +2, −0.01 eV at +1 and +0.01 eV at 0. The results include those changes, while the structures and the relaxation that follows a capture are the first cell's. Any other charge takes the change of the nearest one that was repeated. Counting from the valence-band top, the first cell alone gave (+2/+1) at 0.92 eV; (+1/0) at 2.37 eV.", "No negative state was found to be stable in the gap (though the crossing (0/−1) lies only 0.34 eV inside the conduction band).", "At a charge of +2, with four unpaired electrons and 90% of the atoms' spin on one Fe, it has 4 Se at 2.45 to 2.49 Å and 5 Zn at 2.94 to 2.98 Å. At a charge of +1, with three unpaired electrons and 96% of the atoms' spin on one Fe, it has 4 Zn at 2.57 to 2.64 Å and 6 Se at 2.73 to 2.92 Å. At a charge of 0, with two unpaired electrons and 93% of the atoms' spin on one Fe, it has 3 Se at 2.38 to 2.44 Å and 3 Zn at 2.49 to 2.51 Å.", "At a charge of +2 the defect can capture an electron from the conduction-band bottom, which frees 1.47 eV. The atoms then rearrange, by 18.3 amu^½ Å in mass-weighted distance, and give 0.45 eV to phonons, so the emission peaks at 1.02 eV. Of that relaxation, 0.07 eV is the correction for the cell's size, mostly for the ions' polarisation beyond it. The motion and its forces are only those within the cell. An atom moves by 1.5 Å or more, even to the nearest copy of the final structure. Any error in HSE06's gap passes into these energies. So this capture's relaxation probably includes a step from one well to another, which one pair of parabolas doesn't describe, and no phonon energy, Huang–Rhys factor, barrier or width is given. This isn't the light of a transition within Fe's own d or f shells, which wasn't calculated. In our tests of an earlier version of this method in GaN, emission peaks were 0.15 to 0.9 eV too low, or 4 to 26% of its gap.", "Where Fe has a partly filled d or f shell, its levels are less sure, since r²SCAN misplaces such a shell.", "With the Fermi level at the valence-band top, the formation energy is 9.72 eV at a charge of −2. By these runs that charge is never stable, and in a larger cell the defect may not keep it.", "No formation energy is given at a charge of +4, where the spin that lay lowest in PBEsol had some of its charge in a band, so that the one that was kept may be an excited state.", "The size correction reaches 1.9 eV in the first supercell, so the energy at a charge of +3 is less sure. HSE06 often makes so wide a gap too narrow, by a few tenths of an eV or, in the widest, by over 2 eV, so levels may lie further from one edge or both than is given, and one just inside the true gap may be missed. The edges' error also passes into the formation energies of charged states, and of those with a shallow or localised carrier.", "The chemical potentials rest on energies at 0 K in r²SCAN, by our DFT code, of the elements, the host and any competing phases, each relaxed within its symmetry and searched for lower magnetic states in small cells. Those phases were picked from lists of known and predicted crystals by earlier calculations and learned potentials' estimates, so one may have been missed. Unmeasured cells that seem to be only the host with a little of the guest weren't counted."], "on HSE06": ["Our DFT code then relaxed the perfect cell and nine of the defect's structures in HSE06, on the same lattice. The perfect cell's atoms hardly moved. The valence-band top is the perfect cell's highest level, moved by HSE06's step from its k-point to the true top, and the gap of 2.4 eV is HSE06's by our DFT code.", "At each structure's end our DFT code searched for a lower electronic state, with the net spin free. The atoms were held in that search, so it can miss a state that is lower only once they have moved. At a charge of +4 it found a state 1.53 eV lower, with a net moment of 4.0 μB, which isn't counted, since a carrier is in a band or a wide orbital there, which gains too much by exchange with itself in so small a cell.", "With r²SCAN, VASP also relaxed the states that are stable or nearly so in a larger supercell, of 128 atoms whose images lie 16.0 Å apart, and corrected them likewise. That changed their energies by −0.12 eV at +3, −0.04 eV at +2, −0.01 eV at +1 and +0.01 eV at 0. HSE06 wasn't run in that cell, and its energies at those charges are given the same changes. Any other charge takes the change of the nearest one that was repeated.", "As the Fermi level rises through the gap, the defect's charge goes from +2 to +1, then 0. (+2/+1) lies 1.10 eV above the valence-band top and 1.32 eV below the conduction-band bottom. (+1/0) isn't settled: at a charge of 0, a further electron may well be held like the one before it, but this method can't show by how much. It isn't known whether the defect can turn negative.", "Counting from the valence-band top, the study from r²SCAN's energies, in the same gap, has (+2/+1) at 0.95 eV; (+1/0) at 2.38 eV.", "At a charge of +2, with four unpaired electrons and 87% of the atoms' spin on one Fe, it has 4 Se at 2.45 to 2.49 Å and 3 Zn at 2.97 Å. At a charge of +1, with three unpaired electrons and 95% of the atoms' spin on one Fe, it has 4 Zn at 2.60 to 2.65 Å and 6 Se at 2.72 to 2.88 Å.", "The defect's own relaxation in HSE06 gained 0.04 eV at +4, 0.00 eV at +3, 0.01 eV at +2, 0.01 eV at +1, 0.01 eV at 0, 0.02 eV at −1 and 0.01 eV at −2.", "At a charge of +2 the defect can capture an electron from the conduction-band bottom, which frees 1.32 eV. The atoms then rearrange, by 18.4 amu^½ Å in mass-weighted distance, and give 0.44 eV to phonons, so the emission peaks at 0.88 eV. Of that relaxation, 0.07 eV is the correction for the cell's size, mostly for the ions' polarisation beyond it. The motion and its forces are only those within the cell. An atom moves by 1.5 Å or more, even to the nearest copy of the final structure. Any error in HSE06's gap passes into these energies. So this capture's relaxation probably includes a step from one well to another, which one pair of parabolas doesn't describe, and no phonon energy, Huang–Rhys factor, barrier or width is given. This isn't the light of a transition within Fe's own d or f shells, which wasn't calculated. This hybrid's light, as it's calculated here, wasn't checked against measurement.", "Where Fe has a partly filled d or f shell, its levels are less sure, since its starting structures and spins come from semilocal functionals, and a hybrid too can misplace such a shell.", "These further numbers aren't settled. By HSE06's own states, at +4, +3, +2, +1, 0, −1 and −2, (+1/0) lies 0.56 eV inside the conduction band.", "HSE06 often makes so wide a gap too narrow, by a few tenths of an eV or, in the widest, by over 2 eV, so levels may lie further from one edge or both than is given, and one just inside the true gap may be missed."], "on DD-RSH-CAM": ["Our DFT code then relaxed the perfect cell and nine of the defect's structures in DD-RSH-CAM, on the same lattice. The perfect cell's atoms hardly moved. The valence-band top is the perfect cell's highest level, moved by DD-RSH-CAM's step from its k-point to the true top, and the gap of 3.1 eV is DD-RSH-CAM's by our DFT code. DD-RSH-CAM's share of exact exchange falls from 100% at short range to 16% at long range, which is the inverse of the crystal's electronic permittivity, and is half way between at 0.4 Å.", "At each structure's end our DFT code searched for a lower electronic state, with the net spin free. The atoms were held in that search, so it can miss a state that is lower only once they have moved. For the states that count it found none more than 0.03 eV lower.", "With r²SCAN, VASP also relaxed the states that are stable or nearly so in a larger supercell, of 128 atoms whose images lie 16.0 Å apart, and corrected them likewise. That changed their energies by −0.12 eV at +3, −0.04 eV at +2, −0.01 eV at +1 and +0.01 eV at 0. DD-RSH-CAM wasn't run in that cell, and its energies at those charges are given the same changes. Any other charge takes the change of the nearest one that was repeated.", "As the Fermi level rises through the gap, the defect's charge goes from +2 to +1, then 0. (+2/+1) lies 2.14 eV above the valence-band top and 0.94 eV below the conduction-band bottom. (+1/0) isn't settled: at a charge of 0, a further electron may well be held like the one before it, but this method can't show by how much. It isn't known whether the defect can turn negative.", "Counting from the valence-band top, the study from r²SCAN's energies, in HSE06's gap of 2.4 eV, has (+2/+1) at 0.95 eV; (+1/0) at 2.38 eV. That puts (+2/+1) 1.47 eV and (+1/0) 0.04 eV below HSE06's conduction-band bottom.", "At a charge of +2, with four unpaired electrons and 92% of the atoms' spin on one Fe, it has 4 Se at 2.47 to 2.50 Å and 6 Zn at 2.98 to 3.01 Å. At a charge of +1, with three unpaired electrons and 97% of the atoms' spin on one Fe, it has 4 Zn at 2.61 to 2.66 Å and 6 Se at 2.74 to 2.87 Å.", "In DD-RSH-CAM some of the charge is in a band at a charge of +4, so that state is left out.", "The defect's own relaxation in DD-RSH-CAM gained 0.02 eV at +3, 0.03 eV at +2, 0.03 eV at +1, 0.18 eV at 0, 0.09 eV at −1 and 0.15 eV at −2.", "At a charge of +1 the defect can capture a hole from the valence-band top, which frees 2.14 eV. The atoms then rearrange, by 18.6 amu^½ Å in mass-weighted distance, and give 0.45 eV to phonons, so the emission peaks at 1.70 eV. Of that relaxation, 0.16 eV is the correction for the cell's size, mostly for the ions' polarisation beyond it. The motion and its forces are only those within the cell. An atom moves by 1.5 Å or more, even to the nearest copy of the final structure. Any error in DD-RSH-CAM's gap passes into these energies. So this capture's relaxation probably includes a step from one well to another, which one pair of parabolas doesn't describe, and no phonon energy, Huang–Rhys factor, barrier or width is given. This isn't the light of a transition within Fe's own d or f shells, which wasn't calculated. This hybrid's light, as it's calculated here, wasn't checked against measurement.", "Where Fe has a partly filled d or f shell, its levels are less sure, since its starting structures and spins come from semilocal functionals, and a hybrid too can misplace such a shell.", "These further numbers aren't settled. By DD-RSH-CAM's own states, at +4, +3, +2, +1, 0, −1 and −2, (+1/0) lies 0.59 eV inside the conduction band."]}, "run_times": ["HSE06 single point, with a search for lower states, in our DFT code (54 atoms): 13 s on one H200.", "HSE06 relaxation, with a search for lower states, in our DFT code (54 atoms): 11 s on one H200.", "HSE06 band edges of the host in our DFT code (2 atoms): 9 s on 16 vCPUs (Intel Xeon).", "HSE06 relaxation, with a search for lower states, in our DFT code, 10 runs (55 atoms): 633 to 2,399 s each on 8 vCPUs (AMD EPYC, Intel Xeon).", "DD-RSH-CAM single point, with a search for lower states, in our DFT code (54 atoms): 21 s on one H200.", "DD-RSH-CAM relaxation, with a search for lower states, in our DFT code (54 atoms): 12 s on one H200.", "DD-RSH-CAM band edges of the host in our DFT code (2 atoms): 11 s on 16 vCPUs (Intel Xeon).", "DD-RSH-CAM relaxation, with a search for lower states, in our DFT code, 10 runs (55 atoms): 687 to 4,896 s each on 8 vCPUs (AMD EPYC).", "HSE06 single point, with a search for lower states, in our DFT code (55 atoms): 619 s on 8 vCPUs (AMD EPYC).", "DD-RSH-CAM single point, with a search for lower states, in our DFT code (55 atoms): 3,560 s on 8 vCPUs (AMD EPYC).", "HSE06 single point of a reference in our DFT code (1 atoms): 43 s on 8 vCPUs (AMD EPYC).", "r²SCAN single point, with a search for lower states, in our DFT code, 4 runs (54 to 55 atoms): 44 to 367 s each on 8 vCPUs (AMD EPYC, Intel Xeon).", "r²SCAN single point of a reference in our DFT code (1 atoms): 4 s on 8 vCPUs (AMD EPYC)."]}